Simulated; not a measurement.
{"series": "Crystals of M(C10H18N3)H2 (C10H18N3 is CN(C)Cc1ccc(CN(C)C)[n-]1)", "what_changes": "the metal M, or the crystal's form", "about": "These values are gathered from the members' own records, and the series may have further members that aren't given here. A pair of members is compared in the methods that have both. The methods disagree on it if two put it in opposite orders, each by more than any stated margin, and it's otherwise too close to tell if one is within that margin. Signs are counted likewise. A percentage is null where the mean size is within the margin. Agreement between methods doesn't show that they're right.", "quantities": [{"quantity": "the static energy of sublimation, in kJ/mol", "methods_and_checks": ["Plane-wave PAW DFT in VASP 6.6.1, at 520 eV, without spin–orbit coupling. rev-vdW-DF2 relaxed the crystal, with its cell and in its starting symmetry unless a mode at Γ proved clearly unstable, and the free molecule. r²SCAN-D4, r²SCAN+rVV10 and, in all but the dearest crystals, PBE0-D4 are single points on those structures. The compound is taken to stay this crystal and to evaporate whole: melting, other crystal forms, the loss of a ligand and decomposition weren't calculated, so a value doesn't show that it can be sublimed. In a check against measurements, rev-vdW-DF2 met our marks for enthalpies and temperatures, but missed our mark for changes between like compounds. They're mostly halides, carbonyls, cyclopentadienyls and β-diketonates, with no amide or alkoxide. Some vibrations, single points and gases' shapes were redone after its first scores. On 69 measured crystals the enthalpy's mean error was 13% in rev-vdW-DF2, 13% in r²SCAN-D4, 19% in r²SCAN+rVV10 and 11% in PBE0-D4, with biases of +8%, +3%, +17% and +3%. Part of that is the measurements', as two of one compound differ by 13% on average, in the 39 that have several. In rev-vdW-DF2 the change between 92 like pairs was off by 14 kJ/mol (81% of its mean size), with the right sign in 40 of the 53 changes of 10 kJ/mol or more. On 29, the kelvins at which a measured pressure is reached were off by 8%, 12%, 8% and 12%, in that order of methods, and the pressures by a mean 1.0, 1.6, 1.0 and 1.7 powers of ten. For the 16 metal-organics, hypothetical packings included, log10 of the calculated pressure over the measured one averaged +1.2, +1.9, +0.1 and +2.4, and 9 M(acac)3's entropies of sublimation were 12 to 20% too high, which r²SCAN+rVV10's high enthalpies offset. Hypothetical packings were off by 24% in 25 enthalpies and 15% in 6 temperatures, in rev-vdW-DF2. The worst temperature, ZrBr4's, was off by -44%."], "members": [{"member": "Al(C10H18N3)H2 in P2_1/c, COD 4077363", "rev-vdW-DF2": 101.8, "r²SCAN-D4": 94.5, "r²SCAN+rVV10": 104.6, "PBE0-D4": 93.0}, {"member": "Ga(C10H18N3)H2 in P2_1/c, hypothetical, packed as its analogue in COD 4077363", "rev-vdW-DF2": 95.7, "r²SCAN-D4": 91.9, "r²SCAN+rVV10": 100.2, "PBE0-D4": 92.7}], "agreement": {"margin": 2.0, "all methods": {"on_each_member's_sign": {"agree": 2, "disagree": 0}, "on_each_pair's_order": {"agree": 0, "disagree": 0, "too_close_to_tell": 1}}, "r²SCAN-D4 against rev-vdW-DF2": {"on_each_member's_sign": {"agree": 2, "disagree": 0}, "on_each_pair's_order": {"agree": 1, "disagree": 0}, "mean_difference": -5.55, "mean_absolute_difference_as_percent_of_the_mean_size": 5.6, "mean_absolute_difference_in_changes_between_members_as_percent_of_their_mean_size": 57.4}, "r²SCAN+rVV10 against rev-vdW-DF2": {"on_each_member's_sign": {"agree": 2, "disagree": 0}, "on_each_pair's_order": {"agree": 1, "disagree": 0}, "mean_difference": 3.65, "mean_absolute_difference_as_percent_of_the_mean_size": 3.7, "mean_absolute_difference_in_changes_between_members_as_percent_of_their_mean_size": 27.9}, "PBE0-D4 against rev-vdW-DF2": {"on_each_member's_sign": {"agree": 2, "disagree": 0}, "on_each_pair's_order": {"agree": 0, "disagree": 0, "too_close_to_tell": 1}, "mean_difference": -5.9, "mean_absolute_difference_as_percent_of_the_mean_size": 6.0, "mean_absolute_difference_in_changes_between_members_as_percent_of_their_mean_size": 95.1}}}]}